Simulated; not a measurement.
{"property": "core-level binding energies and their shifts (XPS)", "surface": "hydroxylated bixbyite In₂O₃(111), with 3.4 bridging OH per nm²", "species": "Hacac (acetylacetone (enol)), after a reaction on the surface. It is split into C5H7O2 (bonded to the surface's In) and H (bonded to the surface's O). Within the adsorbate 1 O–H bond opened. Within the slab 2 In–O bonds opened and 1 In–O bond formed.", "structure_from": "r²SCAN+rVV10 in our DFT code relaxed it, after a search with a learned potential. That search was for the whole adsorbate and met this product on the way, so other products may lie lower, and the barrier to it wasn't calculated. In that functional it lies at -1.81 eV from the clean slab and the free adsorbate.", "series": ["Core levels of the products of the adsorption of Hacac on hydroxylated crystalline oxides, changing the oxide", "Core levels of the products of the adsorption of Hacac on bixbyite In₂O₃(111), changing how the surface is ended"], "slab": "The slab was cut from the bulk crystal, with 3 trilayers, of which the lowest is held. Water was split on it, at places that were sought with the learned potential PET-MAD and ranked in r²SCAN+rVV10. Its back has the same ending, which is held too. Here its cell has 20 H, 80 O, 48 In and 5 C in all, on 1.78 nm², which makes 0.56 of the added species per nm².", "definition": "A binding energy is the energy that takes one electron out of that atom's core shell, with the other electrons relaxed and the nuclei held, as in the main line of an X-ray photoelectron spectrum (XPS). It counts from the clean face's vacuum level, with the substrate's own lines held where they are on the clean face, as spectra are aligned in practice. A measured spectrum counts from the sample's Fermi level, and so lies several eV lower, so it's the distances between the lines here, the substrate's included, that compare with one. A shift is this line less the other, so that a positive one is a higher binding energy. Its initial-state part is the change in the depth of the shell's Kohn–Sham level without a hole, and its final-state part is the rest, which is negative where the hole is better screened. Satellites, multiplets and vibrations are left out.", "method": "Plane-wave PAW DFT in VASP 6.6.1, in r²SCAN, HSE06 and PBEsol, all on that one structure, with a cutoff of 450 eV, real-space projectors, Gaussian smearing of 0.05 eV, the Γ point, and the Coulomb kernel cut off across the vacuum. The PAW files are H, O, In_d and C. Each energy is the difference of two self-consistent total energies, with and without the hole (ΔSCF). The hole is spherical and has no spin, and the rest of the core is frozen. The runs have no spin. The electron leaves the slab. Our own classical correction turns the thin slab, with a hole in every cell, into a thick solid with one hole. It treats the hole as a charge in a layered dielectric (after Komsa and Pasquarello, Phys. Rev. Lett. 110, 095505, 2013), whose permittivity is the slab's own answer to a field in r²SCAN. With a hole the bands' fillings are held, with few or no empty bands, so VASP's warnings of too few bands and of their order are expected. The energy is minimised until a step gains under 3 meV, or for at most 16 steps (twice, if those still gain over 30), in PBEsol from the ground state's orbitals, and then in each other functional from the last one's. That aims at the state which grows out of the ground state, though where the hole pulls an empty level down, electrons can drift into it. Charges are Bader's, from critic2, and count the hole's own. They're only a rough guide to a shift, since a hole makes its atom's basin swell, and the border between two atoms of one element moves easily. So a species' gain of Bader electrons overstates what the hole draws from the slab, most of all where its atom is bonded to the surface. A bond here is a distance within about 0.4 Å of the sum of two covalent radii.", "scale": "The calculation gives only differences, so each functional is made to match one measured line of each element, which no shift depends on: O 1s at 539.9 eV in H2O gas (as given by Ozaki et al., 2016); C 1s at 290.84 eV in CH4 gas (as given by Wang and Chong, 2025); In 3d5/2 at 443.9 eV from the Fermi level in indium (as given by the X-Ray Data Booklet), with HSE06 made to match r²SCAN on InMe3 gas instead. ", "known_errors": "Our lab check was on OH, water and small molecules on oxides, half of them on TiO₂. r²SCAN missed 14 measured shifts between two lines of one element in one sample by 0.30 eV on average, or 11% of their mean size (HSE06 by 0.31 eV and PBEsol by 0.29 eV), and by 1.1 at most, and had the right sign in 14 of the 14 of 0.2 eV or more. It missed 4 distances between lines of unlike elements by 0.34 eV on average, or 0.16% (HSE06 by 0.26 eV and PBEsol by 0.53 eV), and by 0.5 at most. That met our own marks. The scale of In is set in a metallic crystal, and carries over to other materials less well. On such scales r²SCAN's binding energies of gases were off from measurements by -0.1 to +0.1 eV for Sn, -1.2 to -0.3 eV for Ti, -1.1 to -0.3 eV for Cr, +0.3 to +0.4 eV for Fe and +0.2 to +0.9 eV for Co (at most 0.3%), and no other element was tested. A distance between such a line and another element's has that error too, and shifts between like compounds should be surer. On the molecules by which we chose the PAW files, r²SCAN's shifts differed on average from those of all-electron PySCF, whose whole core relaxes, by 0.03 eV for O (2%; 8 molecules; 0.05 eV in the final-state part alone), 0.05 eV for C (1%; 10 molecules; 0.03 eV in the final-state part alone) and 0.04 eV for In (2%; 3 molecules; 0.08 eV in the final-state part alone). In tests on a few insulators and semiconductors, a line moved by 0.03 eV on average and 0.16 at most with the holes twice as far apart, at the same coverage (21 holes, in PBEsol); by 0.03 eV on average and 0.10 at most with a thicker slab (9 holes, in PBEsol); by 0.01 eV on average and 0.08 at most with a finer k-mesh (15 holes, in PBEsol); by 0.03 eV on average and 0.13 at most with a cutoff of 600 eV and exact projectors (9 holes, in r²SCAN). Between our thin slabs of one compound, the distance of the substrate's own lines from each other varies by up to about 0.4 eV (0.7 in SrTiO₃). No shift of a surface species from a free molecule was checked against measurements, and such a one also has the error of the face's vacuum level. The lines are for this coverage, and include the field of the species in the other cells. In three PBEsol tests outside metals, a quarter of the coverage moved a line by 0.14 to 0.37 eV, or 14 to 27% of the species' change to the vacuum level. A line also depends on its structure: bonds 0.02 Å shorter moved one molecule's Hf 4f by 0.22 eV.", "substrate": {"about": "Its own lines are of a hole on one atom near the clean slab's middle, which is only 4 Å under its outermost atoms, moved by their initial-state shifts to the mean of that element's atoms there.", "binding_energy_eV": {"In 3d5/2": {"r²SCAN": 448.24, "HSE06": 448.26, "PBEsol": 448.19}, "O 1s": {"r²SCAN": 533.87, "HSE06": 533.83, "PBEsol": 534.06}}, "standard_deviation_of_those_atoms'_levels_in_r²SCAN_eV": {"In": 0.26, "O": 0.22}, "electronic_permittivity_in_the_slab's_middle_in_r²SCAN": 4.3, "change_of_the_vacuum_level_from_the_clean_face's_in_r²SCAN_eV": -0.17}, "lines": [{"line": "O 1s", "atom": "O1", "which_is": "O in C5H7O2, bonded to C, and to In of the surface", "atoms_like_it_with_itself": 2, "bond_lengths_ang": {"C": [1.28], "surface In": [2.24]}, "height_over_the_clean_face's_outermost_heavy_atom_ang": 0.9, "binding_energy_eV": {"r²SCAN": 535.87, "HSE06": 535.81, "PBEsol": 535.91}, "shifts": [{"from": "the substrate's own line", "eV": {"r²SCAN": 2.0, "HSE06": 1.99, "PBEsol": 1.86}, "initial-state_part_in_r²SCAN_eV": 0.96, "final-state_part_in_r²SCAN_eV": 1.04}, {"from": "free Hacac's O bonded to C", "eV": {"r²SCAN": -1.34, "HSE06": -1.37, "PBEsol": -1.42}, "initial-state_part_in_r²SCAN_eV": 0.0, "final-state_part_in_r²SCAN_eV": -1.34}], "in_r²SCAN": {"bader_charge_without_and_with_the_hole_e": [-1.25, -0.75], "species'_gain_of_bader_electrons_with_the_hole": 0.2, "range_of_the_like_atoms'_initial-state_shifts_from_this_one_eV": [0.0, 0.07], "correction_for_the_hole's_images_already_included_eV": 2.01}}, {"line": "C 1s", "atom": "C2", "which_is": "C in C5H7O2, bonded to O and 2 C", "atoms_like_it_with_itself": 2, "bond_lengths_ang": {"O": [1.28], "C": [1.4, 1.5]}, "height_over_the_clean_face's_outermost_heavy_atom_ang": 1.5, "doubt": "Its energy was slow to settle, probably as electrons drifted into a level that the hole pulls down. So every functional's value may include some or all of that transfer, and a measured line may be split, or lie higher. ", "binding_energy_eV": {"r²SCAN": 291.36, "HSE06": 291.6, "PBEsol": 291.28}, "shifts": [{"from": "free Hacac's C bonded to O and 2 C (the mean of 2 such atoms, at 292.87 eV in r²SCAN)", "eV": {"r²SCAN": -1.51, "HSE06": -1.45, "PBEsol": -1.57}, "initial-state_part_in_r²SCAN_eV": -0.06, "final-state_part_in_r²SCAN_eV": -1.45}], "in_r²SCAN": {"bader_charge_without_and_with_the_hole_e": [0.8, -0.37], "species'_gain_of_bader_electrons_with_the_hole": 0.25, "correction_for_the_hole's_images_already_included_eV": 2.03}}, {"line": "C 1s", "atom": "C3", "which_is": "C in C5H7O2, bonded to 3 H and C", "atoms_like_it_with_itself": 2, "bond_lengths_ang": {"H": [1.09, 1.09, 1.1], "C": [1.5]}, "height_over_the_clean_face's_outermost_heavy_atom_ang": 2.0, "binding_energy_eV": {"r²SCAN": 289.4, "HSE06": 289.45, "PBEsol": 289.35}, "shifts": [{"from": "free Hacac's C bonded to 3 H and C (the mean of 2 such atoms, at 291.05 eV in r²SCAN, which lie from 290.88 to 291.21)", "eV": {"r²SCAN": -1.65, "HSE06": -1.64, "PBEsol": -1.69}, "initial-state_part_in_r²SCAN_eV": -0.49, "final-state_part_in_r²SCAN_eV": -1.16}], "in_r²SCAN": {"bader_charge_without_and_with_the_hole_e": [0.03, -1.1], "species'_gain_of_bader_electrons_with_the_hole": 0.13, "range_of_the_like_atoms'_initial-state_shifts_from_this_one_eV": [0.0, 0.31], "correction_for_the_hole's_images_already_included_eV": 2.12}}, {"line": "C 1s", "atom": "C4", "which_is": "C in C5H7O2, bonded to H and 2 C", "atoms_like_it_with_itself": 1, "bond_lengths_ang": {"H": [1.08], "C": [1.4, 1.4]}, "height_over_the_clean_face's_outermost_heavy_atom_ang": 2.1, "binding_energy_eV": {"r²SCAN": 288.67, "HSE06": 288.68, "PBEsol": 288.72}, "shifts": [{"from": "free Hacac's C bonded to H and 2 C", "eV": {"r²SCAN": -1.47, "HSE06": -1.48, "PBEsol": -1.52}, "initial-state_part_in_r²SCAN_eV": -0.22, "final-state_part_in_r²SCAN_eV": -1.25}], "in_r²SCAN": {"bader_charge_without_and_with_the_hole_e": [0.03, -1.26], "species'_gain_of_bader_electrons_with_the_hole": 0.17, "correction_for_the_hole's_images_already_included_eV": 2.09}}, {"line": "In 3d5/2", "atom": "In5", "which_is": "surface In bonded to 5 O, and to O of the species", "atoms_like_it_with_itself": 1, "bond_lengths_ang": {"O": [2.12, 2.16, 2.17, 2.21, 2.27], "species O": [2.22]}, "height_over_the_clean_face's_outermost_heavy_atom_ang": -1.4, "binding_energy_eV": {"r²SCAN": 448.36, "HSE06": 448.37, "PBEsol": 448.31}, "shifts": [{"from": "the substrate's own line", "eV": {"r²SCAN": 0.12, "HSE06": 0.11, "PBEsol": 0.12}, "initial-state_part_in_r²SCAN_eV": 0.05, "final-state_part_in_r²SCAN_eV": 0.07}], "in_r²SCAN": {"bader_charge_without_and_with_the_hole_e": [1.95, 2.4], "correction_for_the_hole's_images_already_included_eV": 1.76}}, {"line": "In 3d5/2", "atom": "In6", "which_is": "surface In bonded to 5 O, and to O of the species", "atoms_like_it_with_itself": 1, "bond_lengths_ang": {"O": [2.1, 2.14, 2.18, 2.2, 2.36], "species O": [2.24]}, "height_over_the_clean_face's_outermost_heavy_atom_ang": -1.3, "binding_energy_eV": {"r²SCAN": 448.74, "HSE06": 448.77, "PBEsol": 448.65}, "shifts": [{"from": "the substrate's own line", "eV": {"r²SCAN": 0.49, "HSE06": 0.51, "PBEsol": 0.46}, "initial-state_part_in_r²SCAN_eV": 0.4, "final-state_part_in_r²SCAN_eV": 0.09}], "in_r²SCAN": {"bader_charge_without_and_with_the_hole_e": [1.94, 2.38], "correction_for_the_hole's_images_already_included_eV": 1.77}}, {"line": "O 1s", "atom": "O7", "which_is": "surface O bonded to 2 H and In", "atoms_like_it_with_itself": 1, "bond_lengths_ang": {"H": [0.96, 0.99], "In": [2.26]}, "hydrogen_bonds": ["donated to O, 1.67 Å from the H"], "height_over_the_clean_face's_outermost_heavy_atom_ang": 0.5, "binding_energy_eV": {"r²SCAN": 537.78, "HSE06": 537.77, "PBEsol": 537.66}, "shifts": [{"from": "the substrate's own line", "eV": {"r²SCAN": 3.91, "HSE06": 3.95, "PBEsol": 3.6}, "initial-state_part_in_r²SCAN_eV": 1.78, "final-state_part_in_r²SCAN_eV": 2.13}], "in_r²SCAN": {"bader_charge_without_and_with_the_hole_e": [-1.3, -0.9], "correction_for_the_hole's_images_already_included_eV": 1.93}}, {"line": "In 3d5/2", "atom": "In8", "which_is": "surface In bonded to 6 O", "atoms_like_it_with_itself": 1, "bond_lengths_ang": {"O": [2.12, 2.14, 2.19, 2.23, 2.24, 2.26]}, "height_over_the_clean_face's_outermost_heavy_atom_ang": -1.7, "binding_energy_eV": {"r²SCAN": 448.53, "HSE06": 448.55, "PBEsol": 448.46}, "shifts": [{"from": "the substrate's own line", "eV": {"r²SCAN": 0.29, "HSE06": 0.29, "PBEsol": 0.27}, "initial-state_part_in_r²SCAN_eV": 0.17, "final-state_part_in_r²SCAN_eV": 0.12}], "in_r²SCAN": {"bader_charge_without_and_with_the_hole_e": [1.94, 2.38], "correction_for_the_hole's_images_already_included_eV": 1.73}}], "agreement_of_the_functionals": {"shifts_whose_sign_they_agree_on": 9, "shifts_whose_sign_they_disagree_on": 0, "their_mean_span": "0.09 eV, or 7% of the shifts' mean size"}, "clean_face's_top_atoms'_binding_energies_in_r²SCAN_eV": ["O bonded to H and 2 In, 0.0 Å deep: 535.39", "In bonded to 6 O, 1.2 Å deep: 448.66", "O bonded to H and 3 In, 0.3 Å deep: 536.43", "O bonded to 3 In, 0.8 Å deep: 533.67", "In bonded to 5 O, 1.3 Å deep: 448.44", "O bonded to 4 In, 2.2 Å deep: 533.57", "O bonded to 4 In, 1.9 Å deep: 534.00", "In bonded to 5 O, 1.7 Å deep: 448.78"], "structure": {"about": "In Å, with z along the outward normal. The atoms with lines are numbered, and the rest of the species and the slab's nearest atoms follow.", "cell_ang": [[14.324, 0.0, 0.0], [-7.162, 12.405, 0.0], [0.0, 0.0, 23.0]], "atoms": ["O1 0.00 0.00 0.00", "C2 0.82 -2.72 0.66", "C3 1.12 -4.11 1.13", "C4 -0.23 -2.00 1.24", "In5 1.53 -3.06 -2.30", "In6 -0.54 0.18 -2.17", "O7 3.03 -0.03 -0.36", "In8 3.37 0.43 -2.55", "C -1.86 -0.12 1.47", "C -0.62 -0.71 0.86", "O 1.58 -2.23 -0.25", "H -2.63 -0.16 0.70", "H -1.68 0.93 1.73", "H -2.20 -0.66 2.35", "H -0.81 -2.50 2.00", "H 1.88 -4.05 1.92", "H 0.24 -4.60 1.54", "H 1.54 -4.70 0.31", "H 2.66 0.79 -0.01", "H 2.35 -0.75 -0.23", "O -0.06 -1.73 -2.91", "O 3.25 -1.68 -2.81", "O 3.20 -4.27 -1.81", "O 1.24 0.96 -3.05", "O 3.33 2.44 -1.82", "O 1.62 -3.32 -4.46", "H -0.32 2.12 -0.32", "O -2.35 -0.93 -1.64", "O 5.48 0.98 -2.76", "O -2.06 1.30 -3.29", "O -0.25 -4.24 -1.71", "O 3.52 0.30 -4.77", "O -0.38 2.35 -1.26", "H -3.68 2.14 -0.23", "O 1.69 -6.97 -1.53", "O -3.74 2.25 -1.18", "In 4.81 -3.22 -2.64", "In 1.56 1.10 -5.24", "In 1.45 3.14 -2.47", "In 5.38 1.26 -5.11", "In 5.27 3.18 -2.25", "In -0.27 -2.22 -5.02"]}, "run_times": ["the ground state of a slab in VASP, in PBEsol and then r²SCAN and then HSE06, with its answer to a field (153 atoms): 4,527 s on 16 vCPUs (AMD EPYC).", "a core hole of a slab in VASP, in PBEsol and then r²SCAN and then HSE06, 8 runs (153 atoms): 2,303 to 4,527 s each on 16 vCPUs (AMD EPYC, Intel Xeon)."]}